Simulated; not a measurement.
{"formula": "KPb2Br5", "space_group": "I4/mcm", "property": "Seebeck coefficient against doping and temperature", "of": {"carriers": "holes"}, "method": {"name": "Boltzmann equation at a constant relaxation time, on HSE06's bands with spin–orbit coupling, as our own script fitted them to its levels and r²SCAN's", "program": "The DFT code and BoltzTraP2 26.3.1", "known_error": "In our only tests with gaps over 1 eV in r²SCAN, on three oxides and TiCoSb, whose gaps reach 2.2 eV, it fell short of all 14 measured coefficients, typically by a third."}, "notes": ["BoltzTraP2 interpolated the bands from 134 k-points that symmetry leaves distinct, and misses further points near the edges by about 1 meV.", "Each mass is that of one parabolic band with as many holes and the same conductivity or Seebeck coefficient.", "The values without an axis are for grains of all orientations side by side.", "While one sign of carrier conducts, the coefficient depends on how the relaxation time changes with energy, and not on its length. The second set of values has scattering in proportion to the density of states, which in doped crystals missed measurements by more, nearly always falling short, and sometimes had the wrong sign.", "Doping only moves the Fermi level in the static crystal's bands, which is crude at 10²¹ per cm³. Phonon drag and polarons are left out, and whether the crystal can be so doped or so heated isn't calculated.", "The remaining notes are on the crystal's structure and ground state.", "Without spin–orbit coupling, the gap in r²SCAN+rVV10 of a halide of Tl or Pb is typically about 10% too narrow.", "With spin–orbit coupling a gap in r²SCAN+rVV10 is usually too narrow, so it needn't be nearer the real one than the gap without."], "caution": "Some of these results are doubtful; see the notes after them.", "structure": {"cell": {"a": 8.353, "c": 14.127}, "sites": [["K", "4a", 0, 0, 0.25], ["Pb", "8h", 0.1622, 0.6622, 0], ["Br", "4c", 0, 0, 0], ["Br", "16l", 0.156, 0.656, 0.3596]], "relaxed_in": "r²SCAN+rVV10", "starting_structure": "a calculated one from the Materials Cloud three-dimensional crystals database, as copied in the data set Massive Atomic Diversity"}, "values": {"net_doping_per_cm3": [1e+18, 1e+19, 1e+20, 1e+21], "seebeck_coefficient_microvolt_per_K": {"300 K": [707, 509, 312, 127], "600 K": [766, 568, 370, 171], "900 K": [788, 590, 391, 189]}, "seebeck_coefficient_with_scattering_by_density_of_states_microvolt_per_K": {"300 K": [683, 485, 291, 125], "600 K": [768, 570, 373, 180], "900 K": [797, 598, 400, 200]}, "seebeck_coefficient_by_axis_microvolt_per_K": {"a": {"300 K": [712, 514, 318, 134], "600 K": [772, 573, 375, 174], "900 K": [790, 592, 393, 190]}, "c": {"300 K": [697, 499, 301, 111], "600 K": [756, 558, 359, 162], "900 K": [783, 585, 386, 186]}}, "conductivity_over_relaxation_time_1e18_per_ohm_m_s": {"300 K": [0.012, 0.12, 1.1, 11], "600 K": [0.01, 0.1, 1.0, 9.9], "900 K": [0.0094, 0.094, 0.94, 9.0]}, "conductivity_over_relaxation_time_by_axis_1e18_per_ohm_m_s": {"a": {"300 K": [0.011, 0.11, 1.1, 11], "600 K": [0.011, 0.11, 1.1, 10], "900 K": [0.0098, 0.098, 0.97, 9.4]}, "c": {"300 K": [0.012, 0.12, 1.2, 10], "600 K": [0.01, 0.1, 0.99, 9.1], "900 K": [0.0087, 0.087, 0.87, 8.2]}}, "fermi_level_below_the_valence_band_top_eV": {"300 K": [-0.15, -0.09, -0.03, 0.05], "600 K": [-0.36, -0.24, -0.12, 0.02], "900 K": [-0.57, -0.39, -0.21, -0.01]}, "conductivity_mass_in_electron_masses": {"300 K": [2.4, 2.4, 2.5, 2.7], "600 K": [2.7, 2.7, 2.7, 2.8], "900 K": [3.0, 3.0, 3.0, 3.1]}, "seebeck_mass_in_electron_masses": {"300 K": [5.2, 5.2, 5.2, 4.8], "600 K": [4.1, 4.1, 4.1, 3.7], "900 K": [3.3, 3.3, 3.2, 2.9]}, "highest_power_factor_over_relaxation_time_1e10_W_per_m_K2_s": {"300 K": 18, "600 K": 29, "900 K": 32}, "doping_at_that_power_factor_per_cm3": {"300 K": 6e+20, "600 K": 9e+20, "900 K": 1e+21}, "seebeck_coefficient_at_that_power_factor_microvolt_per_K": {"300 K": 164, "600 K": 181, "900 K": 189}, "gap_of_these_bands_eV": 3.18}, "ground_state": {"method": "r²SCAN+rVV10", "program": "dft", "energy_above_hull_meV_per_atom": 0, "magnetic_order": "none"}, "notes_on_the_results": {"notes": ["The bands are r²SCAN's, corrected by a fit to HSE06's own levels at 34 k-points. Near the edges the fit misses a point that is left out of it by about 3 meV, on average.", "The bands have a gap of 3.18 eV, against a gap of 2.73 eV in r²SCAN with spin–orbit coupling.", "Within 0.3 eV of their top, the valence bands have maxima at a point near k = (0.57, 0, 0) (one valley). Here k is in the reciprocal axes of the conventional cell. Valleys with a barrier of under 15 meV between them count as one.", "The highest power factor is sought among the dopings of 10¹⁷ to 10²¹ per cm³ that give the coefficient the carriers' own sign, and leave the Fermi level within 0.5 eV of the gap. At 900 K it is still rising at one of those limits."]}, "run_times": {"this_property": ["r²SCAN single point, 2 runs (16 atoms): 9 s (3×3×3 k-mesh) and 13 s (75 k-points) on 4 vCPUs (AMD EPYC).", "r²SCAN single point with band energies, 3 runs (16 atoms, 3×3×3 k-mesh): from 7 s (bands at 26 k-points) to 11 s (bands at 38 k-points) on 16 vCPUs (AMD EPYC), summing to 26 s.", "r²SCAN+SOC single point with band energies, 4 runs (16 atoms, 3×3×3 k-mesh): from 11 s (bands at 4 k-points) to 88 s (bands at 73 k-points) on 16 vCPUs (AMD EPYC), summing to 3.0 min.", "Gaussian-process model of a hybrid's correction to the bands, 3 runs: 1 to 2 s each on 4 vCPUs (Intel Xeon), summing to 4 s.", "HSE06+SOC single point with band energies, 2 runs (16 atoms, 2×2×2 k-mesh, light settings): 76 s (bands at 12 k-points) and 1.7 min (bands at 18 k-points) on 32 vCPUs (AMD EPYC).", "BoltzTraP2, band interpolation and Boltzmann transport (16 atoms, 17 bands, 134 irreducible k-points): 4 s on 4 vCPUs (Intel Xeon).", "BoltzTraP2, band interpolation and search for valleys (16 atoms, 17 bands, 134 irreducible k-points): 2 s on 4 vCPUs (Intel Xeon).", "Together these used 2.5 vCPU-hours."]}}